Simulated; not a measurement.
{"formula": "InTa4Te6Se2", "space_group": "Imm2", "property": "relaxed structure and formation energy", "method": {"name": "r²SCAN+rVV10", "program": "dft", "known_error": "On compounds with a large volume per atom in our tests, it missed measured formation enthalpies by 0.06 eV per atom and volumes by 1.7% on average. Its competing phases and elements may have used any of our builds. Put on one zero, their energies agreed within 0.13 meV per atom in nine of ten, but about one magnetic run in fifty ended in another state."}, "notes": ["A learned potential took the relaxation's first steps, and DFT finished it. No distortion of lower symmetry was looked for, except any that an order of spins or orbitals brings, so the crystal may be unstable against one.", "The values with spin–orbit coupling rest on a further run, with no atom moved and the spins started along c. All the others leave it out.", "The hull is built from a list of measured and predicted phases of these elements, in the same method. Most of those were relaxed by a learned potential and then loosely by DFT, which in a few left the potential's cell as it was.", "In our tests the cohesive energies of 22 transition metals missed by 0.4 eV per atom on average, and a compound carries its elements' errors in proportion.", "A label such as Ta1 counts that element's sites, in the structure's order.", "The formation energy is relative to fcc In, bcc Ta, trigonal Te and trigonal Se.", "Our list of phases has no other structure of this formula, so none was compared.", "r²SCAN+rVV10 can choose the wrong magnetic order, or give one to a crystal that really has none."], "caution": "Some of these results are doubtful; see the notes after them.", "values": {"formation_energy_eV_per_atom": -0.544, "energy_above_hull_meV_per_atom": 4, "cohesive_energy_eV_per_atom": 4.88, "band_gap_eV": 0.3, "gap_is_direct": false, "least_direct_gap_eV": 0.33, "density_g_per_cm3": 8.43, "volume_Å3_per_atom": 26.69, "magnetic_order": "ferromagnetic", "kind_of_order_is_decided_in_this_method": false, "net_moment_μB_per_formula_unit": 1.0, "formation_energy_with_spin_orbit_eV_per_atom": -0.537, "band_gap_with_spin_orbit_eV": 0.27, "dimensions_of_bonding": 3, "is_polar": true, "nearest_neighbours_Å": {"Ta–Se": 2.51, "In–Te": 2.71, "Ta–Te": 2.73}, "neighbours": {"In": "4 Te (2 at 2.71 and 2 at 2.73 Å) [InTe₄ tetrahedron, angles 103 to 118°]", "Ta1": "2 Se at 2.56 Å, 4 Te (1 at 2.75 and 3 at 3.03 Å) and 3 Ta (1 at 2.89 and 2 at 3.06 Å) [TaSe₂Te₄ octahedron, uneven bonds, angles 68 to 109°]", "Ta2": "1 Se at 2.51 Å, 5 Te (2 at 2.73, 2 at 2.96 and 1 at 3.00 Å) and 3 Ta (2 at 3.06 and 1 at 3.36 Å) [TaSeTe₅ octahedron, angles 71 to 108°]", "Te1": "3 Ta (2 at 2.73 and 1 at 2.75 Å)", "Te2 and Te3": "1 In at 2.71 to 2.73 Å and 3 Ta at 2.96 to 3.03 Å", "Se": "3 Ta (1 at 2.51 and 2 at 2.56 Å)"}, "lowest_mixture_of_other_formulas": [{"formula": "TaTe2", "space_group": "C2/m", "share_of_atoms": 0.392, "formation_energy_eV_per_atom": -0.428, "structure_is_from": "the Materials Project"}, {"formula": "Ta2Te2Se", "space_group": "C2/m", "share_of_atoms": 0.308, "formation_energy_eV_per_atom": -0.58, "structure_is_from": "OQMD"}, {"formula": "InTe", "space_group": "R3m", "share_of_atoms": 0.154, "formation_energy_eV_per_atom": -0.439, "structure_is_by_analogy": true}, {"formula": "Ta7Se12", "space_group": "C2/m", "share_of_atoms": 0.146, "formation_energy_eV_per_atom": -0.915, "structure_is_by_analogy": true}], "energy_above_that_mixture_meV_per_atom": 4}, "structure": {"cell": {"a": 7.798, "b": 8.037, "c": 11.073}, "sites": [["In", "2a", 0, 0, 0], ["Ta", "4c", 0.1852, 0, 0.4184], ["Ta", "4d", 0, 0.2093, 0.6088], ["Te", "4c", 0.266, 0, 0.6599], ["Te", "4c", 0.2745, 0, 0.1526], ["Te", "4d", 0, 0.2884, 0.8739], ["Se", "4d", 0, 0.2589, 0.3846]], "relaxed_in": "r²SCAN+rVV10", "before_relaxation": {"source": "a guess, made by putting other elements into another crystal's structure, and relaxing or resizing it with learned potentials", "space_group": "Imm2", "cell": {"a": 7.886, "b": 8.035, "c": 11.171}, "sites": [["In", "2a", 0, 0, 0], ["Ta", "4c", 0.1865, 0, 0.418], ["Ta", "4d", 0, 0.2069, 0.611], ["Te", "4c", 0.2666, 0, 0.6583], ["Te", "4c", 0.2736, 0, 0.1514], ["Te", "4d", 0, 0.2888, 0.8731], ["Se", "4d", 0, 0.2549, 0.3891]]}}, "notes_on_the_results": {"notes": ["Through its 4 Te, In shares corners with 12 Ta. Through its 4 Te and 2 Se, Ta1 shares edges with 6 Ta, and corners with 3 In. Through its 5 Te and 1 Se, Ta2 shares edges with 6 Ta, and corners with 3 In.", "The relaxed crystal is itself among the listed phases, one built by analogy with a form of GaTa₄Te₆Se₂.", "The magnetic order is undecided, since the lowest states are too close to rank with confidence.", "The gap depends on the order: in r²SCAN+rVV10 and on the same k-points, another state, with opposed spins and no net moment, has a gap that is 0.06 eV wider.", "The band gap is indirect, from the zone-boundary point k = (0.5, 0, 0.5) to the zone-boundary point k = (0, 0, 1). Both edges of the gap belong to the majority spin. The least direct gap within one spin lies at the zone-boundary point k = (0, 0, 1). Here k is in the reciprocal axes of the conventional cell.", "Spin–orbit coupling changes the gap by at most a third, and on average narrows the direct gaps by under a third of the least one, so the bands are taken not to be inverted by it.", "In r²SCAN+rVV10, a gap as narrow as this crystal's is often half the real one, or less."]}, "run_times": {"relaxation_and_ground_state": ["The learned potential PET-MAD, first guess at the structure, which DFT may not use (13 atoms): 12 s on 4 vCPUs (AMD EPYC).", "r²SCAN+rVV10 single point, 5 runs (13 atoms): from 11 s (45 k-points, light settings) to 23 s (4×4×4 k-mesh, spin-polarised, light settings) on 4 vCPUs (AMD EPYC), summing to 91 s.", "r²SCAN+rVV10 single point, 10 runs (spin-polarised): from 14 s (13 atoms, 45 k-points, light settings) to 50 s (26 atoms, 32 k-points, light settings) on 16 vCPUs (AMD EPYC), summing to 4.3 min.", "r²SCAN+rVV10 relaxation (13 atoms, 72 k-points, spin-polarised, 7 steps): 29 s on 16 vCPUs (AMD EPYC).", "r²SCAN+rVV10 single point with band energies, 3 runs (13 atoms, spin-polarised): from 13 s (45 k-points, bands at 16 k-points) to 42 s (128 k-points, bands at 92 k-points) on 16 vCPUs (AMD EPYC), summing to 92 s.", "r²SCAN+rVV10+SOC single point with band energies, 2 runs (13 atoms, 45 k-points): 33 s (bands at 16 k-points) and 74 s (with a search for the band edges over many further k-points) on 16 vCPUs (AMD EPYC).", "Together these used 2.3 vCPU-hours."]}}